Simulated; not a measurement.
{"formula": "BP", "space_group": "F-43m", "property": "the optical frequencies, with the atoms that move in each", "method": {"name": "lattice dynamics at Γ, starting from the crystal as relaxed in revPBE+D3", "program": "our DFT code", "run_in": "revPBE+D3", "as_run": ["Our DFT code calculated the vibrations at Γ by perturbation theory in revPBE+D3, for the relaxed crystal."], "in_general": "The harmonic frequencies at the zone centre of the primitive cell are calculated in the ground state's own method and magnetic order, for a metal or an insulator. They leave out the longitudinal shift, anharmonicity and the rest of the zone, so they can't show that a crystal is stable. Against 15 or more crystals' measurements, r²SCAN's and HSE06's highest frequency was typically 2 or 3% off, more if soft. Our DFT code gives the force constants, or VASP the forces on displaced atoms, from which our own scripts take them. The scripts impose the crystal's symmetry and the acoustic sum rule, and find the modes."}, "notes": ["Our DFT code calculated the vibrations at Γ by perturbation theory in revPBE+D3, for the relaxed crystal."], "values": {"lowest_optical_vibration_at_Γ_in_cm⁻¹": 838, "highest_vibration_at_Γ_without_the_longitudinal_shift_in_cm⁻¹": 838}, "structure": {"cell": {"a": 4.485}, "sites": [["B", "4a", 0, 0, 0], ["P", "4c", 0.25, 0.25, 0.25]], "relaxed_in": "revPBE+D3", "starting_structure": "a measured one from the Crystallography Open Database"}, "notes_on_the_results": {"notes": ["Optical vibrations at Γ in cm⁻¹: 838 (×3). Its kinetic energy is 74% B and 26% P. In a polar crystal these are the transverse frequencies.", "Each element's frequency in cm⁻¹, if one of its atoms moved in every primitive cell, all in step, with the other atoms held, as a root mean square over sites and directions: B 722 and P 426. That leaves out the forces between an atom and its own copies, the nearest 3.2 Å away, so an atom that moved alone could be far faster. The root mean square of all the frequencies at Γ, with the three acoustic ones as zero, is 593 cm⁻¹."]}, "run_times": {"this_calculation": ["Our DFT code, revPBE+D3 DFPT Γ-point phonons with their ground state (2 atoms, 7×7×7 k-mesh): 1 s on 4 vCPUs (Intel Xeon)."]}}